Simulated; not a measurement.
{"formula": "Cu3MoO3F3", "space_group": "R3", "property": "spin–orbit splittings at the band edges", "method": {"name": "r²SCAN with spin–orbit coupling", "program": "our DFT code", "known_error": "In our tests on 11 semiconductors with no atom heavier than tellurium, r²SCAN's split-off energies were typically 5% under the measured ones (in Carrier and Wei, arXiv:cond-mat/0403409), while its gaps are usually too narrow, and its spin splittings have had only one test against measurement (Sakano et al., arXiv:1205.3005)."}, "notes": ["The bands, and so the gap, were made self-consistent with spin–orbit coupling, with no atom moved.", "Coordinates of k are in the reciprocal axes of the conventional cell.", "The remaining notes are on the crystal's structure and ground state.", "r²SCAN binds monovalent Cu in oxides too weakly against divalent Cu and the metal, by about 0.1 eV for each Cu atom in our test against measurement. So it makes Cu₂O unstable against CuO and Cu, though the real one is stable.", "r²SCAN puts Cu's and Ag's filled d levels too high, so such a compound's gap is typically 0.8 to 1.5 eV too narrow, and can close."], "caution": "The crystal's structure or ground state is in some doubt; see the notes after the results.", "structure": {"cell": {"a": 5.451, "c": 13.937}, "sites": [["Cu", "3a", 0, 0, 0], ["Cu", "3a", 0, 0, 0.1985], ["Cu", "3a", 0, 0, 0.5399], ["Mo", "3a", 0, 0, 0.7918], ["O", "9b", 0.0012, 0.2963, 0.8528], ["F", "9b", 0.0564, 0.6672, 0.358]], "relaxed_in": "r²SCAN", "starting_structure": "a calculated one from the Open Quantum Materials Database"}, "values": {"r²SCAN_gap_without_the_coupling_eV": 0.81, "r²SCAN_gap_with_the_coupling_eV": 0.72, "valence_top_at": "near k = (0, 0, 0.75)", "conduction_bottom_at": "zone-boundary point k = (0, 0, 1.5)", "valence_spin_splitting_meV": 86, "conduction_spin_splitting_meV": 0, "conduction_spin_splitting_coefficient_α_eV_Å": "under 0.05"}, "ground_state": {"method": "r²SCAN", "program": "our DFT code", "energy_above_hull_meV_per_atom": 93, "magnetic_order": "none"}, "repeats": [{"of": "a study of the band edges with spin–orbit coupling", "report": ["VASP calculated the crystal again in r²SCAN with spin–orbit coupling, self-consistently and with no atom moved. VASP's levels were taken at the k-points of our DFT code's edges. The bands without the coupling are our DFT code's, and so is the finding of which levels have opposed spins.", "Band gap with the coupling: 0.71 eV, indirect, from a point near k = (0, 0, 0.75) to the zone-boundary point k = (0, 0, 1.5). At the conduction edge's k-point the direct gap is only 46 meV wider. Here k is in the reciprocal axes of the conventional cell.", "Without the coupling, neither edge is a threefold level that lies clear of the other bands, so no split-off energy is given.", "Spins at the valence edge: the band's two branches lie 87 meV apart. The edge is a valley away from the k-points at which time reversal makes them meet, so it has no linear coefficient.", "Spins at the conduction edge: the band's two branches lie within 1 meV of each other. Near the zone-boundary point k = (0, 0, 1.5) they have no splitting that is linear in k, or one with a coefficient under 0.05 eV Å. The fit gives about 0.037, which is too small for this tool to resolve."]}], "notes_on_the_results": {"notes": ["Without the coupling, neither edge is a threefold level that lies clear of the other bands, so no split-off energy is given.", "Spins at the valence edge: the band's two branches lie 86 meV apart, with their spins along [0 0 1]. The edge is a valley away from the k-points at which time reversal makes them meet, so it has no linear coefficient. Of such points the band comes nearest to the edge at the zone-boundary point k = (0, 0, 1.5), 45 meV lower, near which its branches part by 2αk, with α of 0.18 eV Å along [0 0 1] and next to nothing across it.", "Spins at the conduction edge: the band's two branches lie within 1 meV of each other. Near the zone-boundary point k = (0, 0, 1.5) they have no splitting that is linear in k, or one with a coefficient under 0.05 eV Å. The fit gives about 0.033, which is too small to be resolved here.", "The remaining notes are on the crystal's structure and ground state.", "The crystal's relaxation moved far from the starting structure."]}, "run_times": {"this_property": ["Our DFT code, r²SCAN+SOC single point with band energies (10 atoms, 5×5×5 k-mesh, with a search for the band edges over many further k-points): 16 s on 16 vCPUs (AMD EPYC)."]}}